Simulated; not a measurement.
{"formula": "NaBiF4", "space_group": "P4/mmm", "property": "spin–orbit splittings at the band edges", "method": {"name": "r²SCAN with spin–orbit coupling", "program": "dft", "known_error": "In our tests on 11 semiconductors with no atom heavier than tellurium, r²SCAN's split-off energies were typically 5% under the measured ones (in Carrier and Wei, arXiv:cond-mat/0403409), while its gaps are usually too narrow, and its spin splittings have had only one test against measurement (Sakano et al., arXiv:1205.3005)."}, "notes": ["The bands, and so the gap, were made self-consistent with spin–orbit coupling, with no atom moved.", "The crystal has an inversion, which with time reversal keeps every level twofold, so no band's spins are split.", "The remaining notes are on the crystal's structure and ground state.", "Without spin–orbit coupling, the gap in r²SCAN of a compound of Pb, Bi or Po can be far wider than the real one, as it is in PbTe and Bi₂Te₃.", "With spin–orbit coupling a gap in r²SCAN is usually too narrow, so it needn't be nearer the real one than the gap without."], "values": {"r²SCAN_gap_without_the_coupling_eV": 4.24, "r²SCAN_gap_with_the_coupling_eV": 3.66, "valence_top_at": "A", "conduction_bottom_at": "Z", "valence_spin_splitting_meV": 0, "valence_spin_splitting_coefficient_α_eV_Å": 0, "conduction_spin_splitting_meV": 0, "conduction_spin_splitting_coefficient_α_eV_Å": 0}, "structure": {"cell": {"a": 3.92, "c": 5.537}, "sites": [["Na", "1a", 0, 0, 0], ["Bi", "1d", 0.5, 0.5, 0.5], ["F", "4i", 0, 0.5, 0.2594]], "relaxed_in": "r²SCAN", "starting_structure": "a calculated one, made by putting other elements into a structure from the Materials Project or the Crystallography Open Database and relaxing it with the learned potential PET-OMat"}, "ground_state": {"method": "r²SCAN", "program": "dft", "energy_above_hull_meV_per_atom": 15, "magnetic_order": "none"}, "notes_on_the_results": {"notes": ["Without the coupling, neither edge is a threefold level that lies clear of the other bands, so no split-off energy is given.", "The remaining notes are on the crystal's structure and ground state.", "The crystal lies 15 meV per atom above another structure of this formula, one from our own calculations in space group P3."]}, "run_times": {"this_property": ["r²SCAN+SOC single point with band energies (6 atoms, 96 k-points, with a search for the band edges over many further k-points): 6 s on 16 vCPUs (AMD EPYC)."]}}